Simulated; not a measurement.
{"formula": "Co2Ni2Ir5", "space_group": "C2/m", "property": "Bader charges", "method": {"name": "r²SCAN, with Bader's analysis of the density", "program": "our DFT code", "known_error": "In our tests on over 100 crystals, our DFT code's and VASP's mean charges of an element differed by 0.01 e in the median, and by about 0.3 e at most, in perchlorates, where our DFT code's match a calculation with all the electrons."}, "notes": ["A Bader charge is not an oxidation state: in a salt it's usually smaller, and in an alloy it also counts how the atoms share the space.", "Our own script averages the atoms' charges, and gives any maximum of the density on a bond between two like atoms of a non-metal or metalloid to those atoms.", "Electrons between the atoms, as in an electride, count as an atom's unless the density has a maximum there.", "The values leave out spin–orbit coupling.", "The remaining notes are on the crystal's structure and ground state.", "r²SCAN puts the magnetic metals Cr, Fe and Co too low in energy beside many of their compounds, so one that has been made can seem unstable, most of all where that element is among its competing phases.", "r²SCAN can give a metal moments that are too large, or that the real one lacks, and can choose the wrong order."], "structure": {"cell": {"a": 11.089, "b": 3.767, "c": 5.87, "beta": 108.59}, "sites": [["Co", "4i", 0.1051, 0, 0.6574], ["Ni", "4i", 0.4472, 0, 0.6658], ["Ir", "2a", 0, 0, 0], ["Ir", "4i", 0.2246, 0, 0.3386], ["Ir", "4i", 0.3344, 0, 0.0067]], "relaxed_in": "r²SCAN", "starting_structure": "a calculated one from the Alexandria database"}, "values": {"mean_charges_e": {"Co": 0.43, "Ni": 0.2, "Ir": -0.25}, "mean_basin_volumes_Å3": {"Co": 10.1, "Ni": 10.3, "Ir": 15.1}}, "ground_state": {"method": "r²SCAN", "program": "our DFT code", "energy_above_hull_meV_per_atom": 67, "magnetic_order": "ferromagnetic"}, "run_times": {"this_property": ["Our DFT code, r²SCAN single point with Bader charges (9 atoms, 784 k-points, spin-polarised): 53 s on 16 vCPUs (AMD EPYC)."]}}